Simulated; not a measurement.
{"formula": "Hf2Co", "space_group": "C2/m", "property": "Bader charges", "method": {"name": "r²SCAN, with Bader's analysis of the density", "program": "our DFT code", "known_error": "In our tests on over 100 crystals, our DFT code's and VASP's mean charges of an element differed by 0.01 e in the median, and by about 0.3 e at most, in perchlorates, where our DFT code's match a calculation with all the electrons."}, "notes": ["Sites are numbered by element in the order of the structure's list, and are given only where an element's atoms differ by 0.05 e or more.", "A Bader charge is not an oxidation state: in a salt it's usually smaller, and in an alloy it also counts how the atoms share the space.", "Our own script averages the atoms' charges, and gives any maximum of the density on a bond between two like atoms of a non-metal or metalloid to those atoms.", "Electrons between the atoms, as in an electride, count as an atom's unless the density has a maximum there.", "The values leave out spin–orbit coupling.", "The remaining notes are on the crystal's structure and ground state.", "r²SCAN puts the magnetic metals Cr, Fe and Co too low in energy beside many of their compounds, so one that has been made can seem unstable, most of all where that element is among its competing phases."], "values": {"mean_charges_e": {"Hf": 0.89, "Co": -1.78}, "charges_of_unlike_sites_e": {"Hf1": 1.04, "Hf2": 0.74}, "mean_basin_volumes_Å3": {"Hf": 17.6, "Co": 18.8}}, "structure": {"cell": {"a": 11.076, "b": 3.29, "c": 7.285, "beta": 125.49}, "sites": [["Hf", "4i", 0.0934, 0, 0.3812], ["Hf", "4i", 0.3378, 0, 0.9284], ["Co", "4i", 0.365, 0, 0.3169]], "relaxed_in": "r²SCAN", "starting_structure": "a calculated one from the Alexandria database"}, "ground_state": {"method": "r²SCAN", "program": "our DFT code", "energy_above_hull_meV_per_atom": 86, "magnetic_order": "none"}, "notes_on_the_results": {"notes": ["The remaining notes are on the crystal's structure and ground state.", "Another structure of this formula, one built by analogy in space group I4/mcm, lies 15 meV per atom below the crystal."]}, "run_times": {"this_property": ["Our DFT code, r²SCAN single point with Bader charges (6 atoms, 800 k-points): 43 s on 4 vCPUs (AMD EPYC)."]}}